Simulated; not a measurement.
{"formula": "Ca3AlN3", "space_group": "P2_1/c", "property": "point defect", "of": {"defect": "Al on Ca's site", "site": ["Ca", "4e", 0.3529, 0.7175, 0.8047]}, "method": {"name": "r²SCAN supercell at one k-point, searched from several starting structures in PBEsol, corrected for its size, and set against HSE06's band edges", "program": "VASP 6.6.1, with our DFT code for the band edges and the permittivity, and pydefect 0.10.1 for the correction"}, "notes": ["The remaining notes are on the crystal's structure and ground state.", "The gap in r²SCAN is typically 20 to 30% too narrow, by our tests."], "caution": "Some of these results are doubtful; see the notes after them.", "structure": {"cell": {"a": 6.854, "b": 6.099, "c": 9.761, "beta": 93.83}, "sites": [["Ca", "4e", 0.076, 0.1419, 0.1495], ["Ca", "4e", 0.3529, 0.7175, 0.8047], ["Ca", "4e", 0.3729, 0.2069, 0.9238], ["Al", "4e", 0.1601, 0.5904, 0.0601], ["N", "4e", 0.1033, 0.0389, 0.3823], ["N", "4e", 0.2585, 0.6242, 0.5288], ["N", "4e", 0.3397, 0.0685, 0.6762]], "relaxed_in": "r²SCAN", "starting_structure": "a calculated one from the Materials Project"}, "values": {"host_band_gap_eV": 3.64, "stable_charges": [1, -1], "further_charges_may_be_stable": true, "transition_levels": [{"charges": "+1/-1", "above_valence_band_eV": 3.09, "below_conduction_band_eV": 0.55}], "formation_energy_with_fermi_level_at_valence_band_top_eV": {"+1": -0.45, "-1": 5.72}, "formation_energy_with_fermi_level_in_mid_gap_eV": 1.37, "growth_for_these_energies": {"favours_the_defect": "most", "chemical_potentials_from_elements_at_0_K_eV": {"Al": -1.91, "Ca": -0.51}, "in_equilibrium_with": ["solid Ca₃Al₂N₄ from the Materials Project", "solid Ca₂N from the Materials Project"]}, "opposite_growth": {"chemical_potentials_from_elements_at_0_K_eV": {"Al": -2.67, "Ca": -0.9}, "in_equilibrium_with": ["N₂ gas at 1000 K and 1 bar", "solid Ca₃N₂ from the Materials Project"], "adds_to_formation_energy_eV": 0.37}}, "ground_state": {"method": "r²SCAN", "program": "our DFT code", "energy_above_hull_meV_per_atom": 0, "magnetic_order": "none"}, "notes_on_the_results": {"notes": ["Charges from +1 to −1 were calculated, in a supercell of 112 atoms whose images lie 12.2 Å apart. There, at one mean-value k-point, away from Γ, VASP relaxed 13 defect structures with PBEsol, and then, with r²SCAN, the best at each charge that the defect held. A relaxation stops, often at its first step in the second functional, once it is predicted to gain under 4 meV more in the first or 8 meV in the second, and that gain is counted. One that runs out of steps may have up to 50 meV left. The size correction (after Kumagai and Oba) uses a static permittivity of 15 to 22 by axis. Of three sites it is on the one that is lowest at a charge of +1, by 0.45 and 0.71 eV in PBEsol. Its other charges were started only there, and on another site its levels may differ.", "Aligned by the mean electrostatic potential, HSE06's valence-band top lies 0.52 eV below r²SCAN's, and its conduction-band bottom 0.01 eV above r²SCAN's, whose gap is 3.10 eV with the supercell's settings. Unless it is said below, a deep level stays put while those edges move, so its depth changes by that edge's shift.", "The level (+1/−1) is where those two charges cross, but the charge 0 may be stable between them, since the search for a trapped electron found only one that has at most a quarter of its orbital on any one atom, and whose depth this method can't give. Such a carrier can still be a small polaron that one atom shares with its neighbours. By r²SCAN or r²SCAN+rVV10, with the self-interaction taken out, most that we examined had over two thirds of their orbital on seven atoms. The charge of −1 may not be stable at all, since the state at a charge of 0 may lie lower.", "At a charge of +1, it has 4 N at 1.92 to 2.07 Å, where Ca had 5 N at 2.29 to 2.79 Å (of which 1 N is now 3.47 Å away), and lies 0.5 Å off the site, and one N atom has moved 0.8 Å towards the defect's site. At a charge of −1, it has 3 N at 1.95 to 2.06 Å, where Ca had 5 N at 2.29 to 2.79 Å (of which 2 N are now 3.43 to 3.50 Å away), and lies 0.6 Å off the site.", "These further numbers aren't settled. A state at a charge of 0 isn't counted, since a carrier might trap itself more deeply. If it is counted, then by r²SCAN's own states, at +1, 0 and −1, the metastable (+1/0) lies 0.48 eV below the conduction-band bottom. At a charge of 0 the search for a trapped electron found one that is bound by 0.69 eV, but only 16% of it lies on its leading atom. The distortion that traps the electron costs 0.75 eV, so that its light would peak at 2.20 eV.", "N₂ is taken as no richer than at 1000 K and 1 bar, and all else is at 0 K. With the Fermi level less than 0.45 eV above the valence-band top its energy is below zero, so it would form until it had pushed the Fermi level back.", "Only the nearest neighbours are listed, so longer bonds may be left out. HSE06 often makes so wide a gap too narrow, by a few tenths of an eV or, in the widest, by over 2 eV, so levels may lie further from one edge or both than is given, and one just inside the true gap may be missed. The edges' error also passes into the formation energies of charged states, and of those with a shallow or localised carrier."], "on_the_method": {"known_error": "This sort of defect wasn't checked systematically, but donors' levels deeper than 0.1 eV were 0.4 eV from measured ones on average, and anion vacancies' 0.6 eV; formation energies were 0.5 eV off for Schottky and Frenkel pairs, nearly all in halides, and a like calculation of neutral oxygen vacancies was 0.8 eV off."}}, "run_times": {"this_property": ["Our DFT code, r²SCAN single point (28 atoms, 24 k-points): 16 s on 4 vCPUs (AMD EPYC).", "Our DFT code, HSE06 single point with band energies (28 atoms, 18 k-points, bands at 6 k-points): 2.1 min on 16 vCPUs (AMD EPYC).", "Our DFT code, r²SCAN single point with band energies (28 atoms, 48 k-points, bands at 4 k-points): 11 s on 16 vCPUs (AMD EPYC).", "Our DFT code, r²SCAN DFPT Γ-point phonons, permittivity and Born charges with their ground state (28 atoms, 24 k-points, further k-points of its own for the field's response): 81 s on 16 vCPUs (AMD EPYC).", "pydefect, finite-size charge corrections, 20 runs: 2 to 4 s each on 4 vCPUs, summing to 54 s.", "Its runs, timed or not, include those on the perfect crystal, and any on an element, but not those behind its hull of competing phases."]}}